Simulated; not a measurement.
{"formula": "Zr2Zn3Al", "space_group": "P6_3/mmc", "property": "plasma frequency and Fermi velocity", "method": {"name": "r²SCAN", "program": "The DFT code and BoltzTraP2 26.3.1", "known_error": "In our tests on 28 metals, its plasma frequencies missed the measured ones by 13% in the median and were mostly too high, most of all in the magnets Fe and FeSn, at 1.7 and 2.6 times the measured."}, "notes": ["BoltzTraP2 interpolated the bands from 630 irreducible k-points. The sums over the Fermi surface are at 300 K, without spin–orbit coupling, averaged over magnetic domains. The plasma frequency is Drude's, unscreened. All electrons are taken to have one mean free path λ, which isn't calculated. Correlations that make electrons heavier are left out.", "These are the figures of the magnetic order that is given, and can change much with that order.", "The remaining notes are on the crystal's structure and ground state.", "r²SCAN can give a metal moments that are too large, or that the real one lacks, and can choose the wrong order."], "caution": "The crystal's structure or ground state is in some doubt; see the notes after the results.", "values": {"plasma_frequency_eV": 1.88, "rms_fermi_velocity_1e5_m_per_s": 2.64, "resistivity_times_mean_free_path_1e-16_ohm_m2": 39.0, "lowest_plasma_frequency_eV": 1.74, "highest_plasma_frequency_eV": 2.13, "resistivity_times_mean_free_path_along_best_axis_1e-16_ohm_m2": 30.1, "resistivity_times_mean_free_path_along_worst_axis_1e-16_ohm_m2": 45.8}, "structure": {"cell": {"a": 5.256, "c": 8.416}, "sites": [["Zr", "4f", "1/3", "2/3", 0.0676], ["Zn", "6h", 0.8264, 0.6528, 0.25], ["Al", "2a", 0, 0, 0]], "relaxed_in": "r²SCAN", "starting_structure": "a calculated one from the Alexandria database"}, "ground_state": {"method": "r²SCAN", "program": "dft", "energy_above_hull_meV_per_atom": 2, "magnetic_order": "antiferromagnetic", "kind_of_order_is_decided_in_this_method": false}, "notes_on_the_results": {"notes": ["The plasma frequency is 1.74 eV in the ab plane and 2.13 along c, with a root mean square of 1.88. On their own k-mesh, these sums have 0.33 states per eV and atom at the Fermi level.", "The resistivity times λ is 45.8 × 10⁻¹⁶ Ω m² in the ab plane and 30.1 along c, with a harmonic mean of 39.0.", "The remaining notes are on the crystal's structure and ground state.", "The magnetic order is undecided, since the lowest states are too close to rank with confidence.", "In its magnetic order, a distortion strains the crystal by up to 0.5% and shifts atoms by up to 0.02 Å, which is averaged out in the structure that is given."]}, "run_times": {"this_property": ["r²SCAN single point with band energies, 7 runs (24 atoms, 300 k-points, spin-polarised): from 40 s (bands at 48 k-points) to 5.1 min (bands at 320 k-points) on 16 vCPUs, summing to 14 min.", "BoltzTraP2, band interpolation and Boltzmann transport, 4 runs (24 atoms, 20 bands): from 3 s (48 irreducible k-points) to 5 s (630 irreducible k-points) on 4 vCPUs (AMD EPYC), summing to 15 s.", "Together these used 3.7 vCPU-hours."]}}